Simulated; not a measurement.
{"material": "amorphous La₀.₈Al₀.₂O₁.₅ on 4H-SiC", "family": "amorphous insulators on GaN and silicon carbide", "design": {"channel": "4H-SiC", "host": "La", "guest": "Al", "share": 0.2, "nitrogen": 0}, "what": "one periodic stack of partly crystallised La₀.₈Al₀.₂O₁.₅ and 4H-SiC(0001), with two interfaces", "formula": "Al7La29C120H24O66Si120", "method": "Quenched from the melt with the learned potential PET-MAD, and partly relaxed in r²SCAN with the channel's inner planes held. The barriers use this stack's line-up, HSE06 edges for the channel, and dielectric-dependent PBE0 edges for the vibrating glass. The channel is two mirrored halves, whose backs are capped with hydrogen and face each other across a gap.", "check_against_measurements": {"summary": "Barriers for holes were compared with 18 photoemission values from three groups, mostly of simple oxides on GaN. A change of insulator within one group's values was 0.63 eV off, against 1.03 eV for predicting no change, but among the metal oxides alone it was hardly better than predicting no change. Barriers for electrons failed the same check (1.6 eV off, no better than no change), and oxynitrides, the interface's own dipole and the other properties are unchecked.", "properties": {"barrier for holes": {"bar": "missed, with an error in a change of 0.63 eV, where 0.5 was allowed and predicting no change gives 1.03", "least_change_taken_as_resolved": "0.65 eV"}}, "failed": {"barrier for electrons": "an error in a change of 1.63 eV, against a bar of 0.50 and 1.60 for predicting no change"}}, "known_limit": "Against 12 measured cases on GaN and SiC, ten of this method's conduction edges were within about 0.8 eV, as often high as low. MgO's was about 3 eV too low, and that of an oxide of Al and Ti 1.5 eV too high. So a change in the barrier for electrons between insulators was no better than predicting none.", "caveats": ["By our own rule, a cell is partly crystallised if its cations' strongest Bragg peak is over half a perfect crystal's. Glassy ones have 0.15 to 0.4 of it, and some lie between.", "The hybrid's gaps of these glasses can miss those of real films by about 2 eV either way. Silica's is 9.9 eV against a measured 8.9 (Afanas'ev and Stesmans, 2000), and MgO's barriers on GaN are 2.3 eV for holes and 0.1 for electrons, against a measured 1.2 and 2.8 (Supardan and colleagues, 2019)."], "quench_ps": 13.8, "partly_crystallised": true, "strongest_bragg_peak_of_the_cations": 0.514, "barriers_ev": {"electrons": 0.211, "holes": 2.14}, "r2scan_gap_at_one_k_point_ev": 1.586, "largest_force_left_ev_angstrom": 0.142, "structure_from_learned_potential": {"lattice_angstrom": [[9.228, 5.328, 0.0], [-9.228, 5.328, 0.0], [0.0, 0.0, 45.792]], "sites_fractional": [["Si", 0.9983, 0.5032, 0.5995], ["Si", 0.1676, 0.8383, 0.5974], ["Si", 0.9987, 0.9977, 0.5987], ["Si", 0.1684, 0.3485, 0.5992], ["Si", 0.3372, 0.6753, 0.5965], ["Si", 0.3293, 0.1708, 0.5988], ["Si", 0.4986, 0.4989, 0.5976], ["Si", 0.6643, 0.8355, 0.5994], ["Si", 0.4984, 0.0033, 0.5975], ["Si", 0.6682, 0.3354, 0.6], ["Si", 0.8293, 0.6694, 0.5992], ["Si", 0.8396, 0.1683, 0.5988], ["C", 0.1656, 0.6688, 0.5849], ["C", 0.3325, 0.0052, 0.5842], ["C", 0.1635, 0.1737, 0.5861], ["C", 0.3353, 0.5062, 0.5844], ["C", 0.5018, 0.8392, 0.5839], ["C", 0.5007, 0.3327, 0.5851], ["C", 0.6643, 0.6688, 0.5849], ["C", 0.8329, 0.9991, 0.585], ["C", 0.6695, 0.1692, 0.586], ["C", 0.8322, 0.5027, 0.5858], ["C", 0.9991, 0.8329, 0.5846], ["C", 0.0002, 0.339, 0.5848], ["Si", 0.1659, 0.6666, 0.5434], ["Si", 0.3331, 0.0011, 0.5432], ["Si", 0.1658, 0.1683, 0.5441], ["Si", 0.3334, 0.5008, 0.5432], ["Si", 0.5007, 0.8343, 0.543], ["Si", 0.5005, 0.3329, 0.5437], ["Si", 0.6665, 0.6673, 0.5437], ["Si", 0.8331, 0.9995, 0.5437], ["Si", 0.6673, 0.1673, 0.5439], ["Si", 0.833, 0.5002, 0.544], ["Si", 0.9996, 0.833, 0.5434], ["Si", 0.0, 0.3342, 0.5436], ["C", 0.1667, 0.5, 0.5298], ["C", 0.3333, 0.8333, 0.5298], ["C", 0.1667, 1.0, 0.5298], ["C", 0.3333, 0.3333, 0.5298], ["C", 0.5, 0.6667, 0.5298], ["C", 0.5, 0.1667, 0.5298], ["C", 0.6667, 0.5, 0.5298], ["C", 0.8333, 0.8333, 0.5298], ["C", 0.6667, 1.0, 0.5298], ["C", 0.8333, 0.3333, 0.5298], ["C", 0.0, 0.6667, 0.5298], ["C", 0.0, 0.1667, 0.5298], ["Si", 0.1667, 0.5, 0.4885], ["Si", 0.3333, 0.8333, 0.4885], ["Si", 0.1667, 1.0, 0.4885], ["Si", 0.3333, 0.3333, 0.4885], ["Si", 0.5, 0.6667, 0.4885], ["Si", 0.5, 0.1667, 0.4885], ["Si", 0.6667, 0.5, 0.4885], ["Si", 0.8333, 0.8333, 0.4885], ["Si", 0.6667, 1.0, 0.4885], ["Si", 0.8333, 0.3333, 0.4885], ["Si", 0.0, 0.6667, 0.4885], ["Si", 0.0, 0.1667, 0.4885], ["C", 0.1667, 0.6667, 0.4747], ["C", 0.3333, 0.0, 0.4747], ["C", 0.1667, 0.1667, 0.4747], ["C", 0.3333, 0.5, 0.4747], ["C", 0.5, 0.8333, 0.4747], ["C", 0.5, 0.3333, 0.4747], ["C", 0.6667, 0.6667, 0.4747], ["C", 0.8333, 0.0, 0.4747], ["C", 0.6667, 0.1667, 0.4747], ["C", 0.8333, 0.5, 0.4747], ["C", 0.0, 0.8333, 0.4747], ["C", 0.0, 0.3333, 0.4747], ["Si", 0.1667, 0.6667, 0.4335], ["Si", 0.3333, 0.0, 0.4335], ["Si", 0.1667, 0.1667, 0.4335], ["Si", 0.3333, 0.5, 0.4335], ["Si", 0.5, 0.8333, 0.4335], ["Si", 0.5, 0.3333, 0.4335], ["Si", 0.6667, 0.6667, 0.4335], ["Si", 0.8333, 0.0, 0.4335], ["Si", 0.6667, 0.1667, 0.4335], ["Si", 0.8333, 0.5, 0.4335], ["Si", 0.0, 0.8333, 0.4335], ["Si", 0.0, 0.3333, 0.4335], ["C", 1.0, 0.5, 0.4199], ["C", 0.1667, 0.8333, 0.4199], ["C", 0.0, 0.0, 0.4199], ["C", 0.1667, 0.3333, 0.4199], ["C", 0.3333, 0.6667, 0.4199], ["C", 0.3333, 0.1667, 0.4199], ["C", 0.5, 0.5, 0.4199], ["C", 0.6667, 0.8333, 0.4199], ["C", 0.5, 1.0, 0.4199], ["C", 0.6667, 0.3333, 0.4199], ["C", 0.8333, 0.6667, 0.4199], ["C", 0.8333, 0.1667, 0.4199], ["Si", 1.0, 0.5, 0.3785], ["Si", 0.1667, 0.8333, 0.3785], ["Si", 0.0, 0.0, 0.3785], ["Si", 0.1667, 0.3333, 0.3785], ["Si", 0.3333, 0.6667, 0.3785], ["Si", 0.3333, 0.1667, 0.3785], ["Si", 0.5, 0.5, 0.3785], ["Si", 0.6667, 0.8333, 0.3785], ["Si", 0.5, 1.0, 0.3785], ["Si", 0.6667, 0.3333, 0.3785], ["Si", 0.8333, 0.6667, 0.3785], ["Si", 0.8333, 0.1667, 0.3785], ["C", 0.1667, 0.6667, 0.3647], ["C", 0.3333, 0.0, 0.3647], ["C", 0.1667, 0.1667, 0.3647], ["C", 0.3333, 0.5, 0.3647], ["C", 0.5, 0.8333, 0.3647], ["C", 0.5, 0.3333, 0.3647], ["C", 0.6667, 0.6667, 0.3647], ["C", 0.8333, 0.0, 0.3647], ["C", 0.6667, 0.1667, 0.3647], ["C", 0.8333, 0.5, 0.3647], ["C", 0.0, 0.8333, 0.3647], ["C", 0.0, 0.3333, 0.3647], ["H", 0.1667, 0.6667, 0.3414], ["H", 0.3333, 0.0, 0.3414], ["H", 0.1667, 0.1667, 0.3414], ["H", 0.3333, 0.5, 0.3414], ["H", 0.5, 0.8333, 0.3414], ["H", 0.5, 0.3333, 0.3414], ["H", 0.6667, 0.6667, 0.3414], ["H", 0.8333, 0.0, 0.3414], ["H", 0.6667, 0.1667, 0.3414], ["H", 0.8333, 0.5, 0.3414], ["H", 0.0, 0.8333, 0.3414], ["H", 0.0, 0.3333, 0.3414], ["Si", 0.9964, 0.4981, 0.001], ["Si", 0.1652, 0.8282, 0.9979], ["Si", 0.0023, 0.9994, 0.9991], ["Si", 0.1655, 0.3331, 0.9972], ["Si", 0.3335, 0.6665, 0.9992], ["Si", 0.3344, 0.1695, 0.9987], ["Si", 0.5012, 0.5025, 0.9998], ["Si", 0.6722, 0.837, 0.9986], ["Si", 0.4999, 0.0005, 0.9972], ["Si", 0.6657, 0.3406, 0.0007], ["Si", 0.8357, 0.669, 0.0085], ["Si", 0.8338, 0.1672, 0.0009], ["C", 0.1663, 0.6655, 0.0136], ["C", 0.3323, 0.9987, 0.0118], ["C", 0.1669, 0.1677, 0.0128], ["C", 0.333, 0.4996, 0.0128], ["C", 0.5028, 0.8352, 0.0123], ["C", 0.4987, 0.3356, 0.0141], ["C", 0.6668, 0.6692, 0.0144], ["C", 0.8358, 0.0005, 0.0138], ["C", 0.665, 0.1694, 0.0127], ["C", 0.8327, 0.5002, 0.0161], ["C", 0.0047, 0.8358, 0.0144], ["C", 0.001, 0.3334, 0.0138], ["Si", 0.1672, 0.6668, 0.0547], ["Si", 0.3333, 0.9995, 0.0539], ["Si", 0.1667, 0.1673, 0.0542], ["Si", 0.3326, 0.4993, 0.0543], ["Si", 0.5006, 0.8342, 0.0541], ["Si", 0.499, 0.3332, 0.055], ["Si", 0.666, 0.6672, 0.0558], ["Si", 0.8338, 0.0002, 0.0548], ["Si", 0.6656, 0.1666, 0.0544], ["Si", 0.8331, 0.4994, 0.0566], ["Si", 0.0018, 0.8345, 0.0557], ["Si", 0.001, 0.3333, 0.0548], ["C", 0.1667, 0.5, 0.0686], ["C", 0.3333, 0.8333, 0.0686], ["C", 0.1667, 1.0, 0.0686], ["C", 0.3333, 0.3333, 0.0686], ["C", 0.5, 0.6667, 0.0686], ["C", 0.5, 0.1667, 0.0686], ["C", 0.6667, 0.5, 0.0686], ["C", 0.8333, 0.8333, 0.0686], ["C", 0.6667, 1.0, 0.0686], ["C", 0.8333, 0.3333, 0.0686], ["C", 0.0, 0.6667, 0.0686], ["C", 0.0, 0.1667, 0.0686], ["Si", 0.1667, 0.5, 0.11], ["Si", 0.3333, 0.8333, 0.11], ["Si", 0.1667, 1.0, 0.11], ["Si", 0.3333, 0.3333, 0.11], ["Si", 0.5, 0.6667, 0.11], ["Si", 0.5, 0.1667, 0.11], ["Si", 0.6667, 0.5, 0.11], ["Si", 0.8333, 0.8333, 0.11], ["Si", 0.6667, 1.0, 0.11], ["Si", 0.8333, 0.3333, 0.11], ["Si", 0.0, 0.6667, 0.11], ["Si", 0.0, 0.1667, 0.11], ["C", 0.1667, 0.6667, 0.1237], ["C", 0.3333, 0.0, 0.1237], ["C", 0.1667, 0.1667, 0.1237], ["C", 0.3333, 0.5, 0.1237], ["C", 0.5, 0.8333, 0.1237], ["C", 0.5, 0.3333, 0.1237], ["C", 0.6667, 0.6667, 0.1237], ["C", 0.8333, 0.0, 0.1237], ["C", 0.6667, 0.1667, 0.1237], ["C", 0.8333, 0.5, 0.1237], ["C", 0.0, 0.8333, 0.1237], ["C", 0.0, 0.3333, 0.1237], ["Si", 0.1667, 0.6667, 0.165], ["Si", 0.3333, 0.0, 0.165], ["Si", 0.1667, 0.1667, 0.165], ["Si", 0.3333, 0.5, 0.165], ["Si", 0.5, 0.8333, 0.165], ["Si", 0.5, 0.3333, 0.165], ["Si", 0.6667, 0.6667, 0.165], ["Si", 0.8333, 0.0, 0.165], ["Si", 0.6667, 0.1667, 0.165], ["Si", 0.8333, 0.5, 0.165], ["Si", 0.0, 0.8333, 0.165], ["Si", 0.0, 0.3333, 0.165], ["C", 1.0, 0.5, 0.1786], ["C", 0.1667, 0.8333, 0.1786], ["C", 0.0, 0.0, 0.1786], ["C", 0.1667, 0.3333, 0.1786], ["C", 0.3333, 0.6667, 0.1786], ["C", 0.3333, 0.1667, 0.1786], ["C", 0.5, 0.5, 0.1786], ["C", 0.6667, 0.8333, 0.1786], ["C", 0.5, 1.0, 0.1786], ["C", 0.6667, 0.3333, 0.1786], ["C", 0.8333, 0.6667, 0.1786], ["C", 0.8333, 0.1667, 0.1786], ["Si", 1.0, 0.5, 0.2199], ["Si", 0.1667, 0.8333, 0.2199], ["Si", 0.0, 0.0, 0.2199], ["Si", 0.1667, 0.3333, 0.2199], ["Si", 0.3333, 0.6667, 0.2199], ["Si", 0.3333, 0.1667, 0.2199], ["Si", 0.5, 0.5, 0.2199], ["Si", 0.6667, 0.8333, 0.2199], ["Si", 0.5, 1.0, 0.2199], ["Si", 0.6667, 0.3333, 0.2199], ["Si", 0.8333, 0.6667, 0.2199], ["Si", 0.8333, 0.1667, 0.2199], ["C", 0.1667, 0.6667, 0.2337], ["C", 0.3333, 0.0, 0.2337], ["C", 0.1667, 0.1667, 0.2337], ["C", 0.3333, 0.5, 0.2337], ["C", 0.5, 0.8333, 0.2337], ["C", 0.5, 0.3333, 0.2337], ["C", 0.6667, 0.6667, 0.2337], ["C", 0.8333, 0.0, 0.2337], ["C", 0.6667, 0.1667, 0.2337], ["C", 0.8333, 0.5, 0.2337], ["C", 0.0, 0.8333, 0.2337], ["C", 0.0, 0.3333, 0.2337], ["H", 0.1667, 0.6667, 0.2571], ["H", 0.3333, 0.0, 0.2571], ["H", 0.1667, 0.1667, 0.2571], ["H", 0.3333, 0.5, 0.2571], ["H", 0.5, 0.8333, 0.2571], ["H", 0.5, 0.3333, 0.2571], ["H", 0.6667, 0.6667, 0.2571], ["H", 0.8333, 0.0, 0.2571], ["H", 0.6667, 0.1667, 0.2571], ["H", 0.8333, 0.5, 0.2571], ["H", 0.0, 0.8333, 0.2571], ["H", 0.0, 0.3333, 0.2571], ["La", 0.0776, 0.1704, 0.6653], ["O", 0.8211, 0.2902, 0.6851], ["La", 0.1892, 0.9616, 0.7368], ["O", 0.207, 0.5639, 0.7396], ["O", 0.683, 0.9755, 0.8985], ["O", 0.2285, 0.3437, 0.7818], ["La", 0.6466, 0.9167, 0.8506], ["O", 0.3303, 0.6667, 0.9638], ["O", 0.4871, 0.483, 0.6328], ["O", 0.9121, 0.2885, 0.9076], ["La", 0.3965, 0.7658, 0.7163], ["La", 0.8927, 0.8357, 0.8107], ["O", 0.7299, 0.3596, 0.7545], ["O", 0.8295, 0.1621, 0.9656], ["Al", 0.2548, 0.5334, 0.8685], ["Al", 0.3246, 0.8429, 0.653], ["O", 0.8189, 0.6698, 0.6348], ["O", 0.5215, 0.5196, 0.9646], ["O", 0.6016, 0.6946, 0.7296], ["La", 0.9428, 0.1035, 0.9299], ["O", 0.7394, 0.8893, 0.7816], ["La", 0.5004, 0.2058, 0.8541], ["O", 0.0338, 0.7151, 0.8142], ["La", 0.9617, 0.3866, 0.7298], ["O", 0.8515, 0.1799, 0.7604], ["O", 0.3179, 0.1739, 0.6343], ["Al", 0.2516, 0.1905, 0.7847], ["O", 0.0026, 0.9826, 0.964], ["O", 0.667, 0.7026, 0.8447], ["O", 0.9685, 0.4932, 0.9666], ["La", 0.9773, 0.2417, 0.8034], ["O", 0.0071, 0.4616, 0.7843], ["O", 0.3775, 0.6741, 0.845], ["O", 0.1655, 0.162, 0.9087], ["O", 0.8456, 0.555, 0.6851], ["O", 0.6786, 0.336, 0.6367], ["O", 0.635, 0.9927, 0.7246], ["La", 0.597, 0.6319, 0.6668], ["O", 0.5046, 0.2104, 0.9048], ["O", 0.9969, 0.5025, 0.6362], ["La", 0.1273, 0.5833, 0.9299], ["O", 0.8539, 0.9686, 0.6849], ["O", 0.1812, 0.8455, 0.6334], ["O", 0.1187, 0.5807, 0.8739], ["O", 0.1663, 0.3833, 0.844], ["O", 0.0018, 0.98, 0.6339], ["La", 0.4241, 0.4957, 0.8181], ["O", 0.7064, 0.467, 0.8523], ["O", 0.3414, 0.5427, 0.6841], ["O", 0.074, 0.2497, 0.7162], ["O", 0.4835, 0.9922, 0.6334], ["La", 0.8641, 0.9899, 0.7341], ["O", 0.9176, 0.0332, 0.8388], ["La", 0.6863, 0.214, 0.9335], ["La", 0.2265, 0.6656, 0.7858], ["O", 0.9441, 0.7983, 0.7267], ["O", 0.162, 0.3309, 0.9616], ["O", 0.1746, 0.387, 0.6352], ["Al", 0.6248, 0.5598, 0.8702], ["La", 0.6064, 0.1035, 0.7626], ["La", 0.2477, 0.8182, 0.8554], ["Al", 0.8385, 0.424, 0.6597], ["O", 0.3401, 0.2232, 0.8185], ["La", 0.5095, 0.7824, 0.9271], ["La", 0.8876, 0.4123, 0.8713], ["La", 0.6896, 0.0409, 0.669], ["O", 0.3447, 0.1822, 0.9634], ["O", 0.65, 0.8321, 0.6351], ["O", 0.4116, 0.9544, 0.6851], ["O", 0.6816, 0.605, 0.7821], ["La", 0.3744, 0.3752, 0.9265], ["O", 0.8816, 0.5468, 0.9109], ["O", 0.2018, 0.6886, 0.6773], ["O", 0.1494, 0.8126, 0.9625], ["O", 0.3158, 0.8246, 0.9059], ["O", 0.7793, 0.2637, 0.8244], ["O", 0.5165, 0.4114, 0.7], ["O", 0.5025, 0.0031, 0.9611], ["La", 0.8136, 0.4783, 0.8015], ["O", 0.2535, 0.0223, 0.8695], ["O", 0.479, 0.9867, 0.8372], ["O", 0.8605, 0.1687, 0.634], ["Al", 0.6136, 0.7179, 0.7681], ["O", 0.3424, 0.88, 0.756], ["La", 0.156, 0.1653, 0.8598], ["La", 0.3141, 0.4007, 0.7295], ["La", 0.7809, 0.619, 0.9432], ["O", 0.6851, 0.8317, 0.9632], ["O", 0.4411, 0.6598, 0.7811], ["La", 0.7265, 0.5493, 0.7285], ["O", 0.6739, 0.3725, 0.9656], ["O", 0.3387, 0.6928, 0.6328], ["O", 0.3069, 0.5355, 0.9049], ["O", 0.2018, 0.0656, 0.6918], ["O", 0.0793, 0.0315, 0.7802], ["O", 0.4378, 0.4141, 0.8665], ["Al", 0.2219, 0.5503, 0.6573], ["La", 0.9995, 0.8027, 0.6695], ["O", 0.3507, 0.1961, 0.7536], ["La", 0.4506, 0.198, 0.6727], ["La", 0.277, 0.0037, 0.9268], ["O", 0.6302, 0.6144, 0.9067]]}, "structure_after_r2scan": {"lattice_angstrom": [[9.228, 5.328, 0.0], [-9.228, 5.328, 0.0], [0.0, 0.0, 45.792]], "sites_fractional": [["Si", 0.9964, 0.4992, 0.5993], ["Si", 0.1701, 0.8342, 0.5979], ["Si", 0.9999, 0.9948, 0.5981], ["Si", 0.1681, 0.344, 0.5987], ["Si", 0.3373, 0.6702, 0.596], ["Si", 0.331, 0.1688, 0.5989], ["Si", 0.4987, 0.4971, 0.5969], ["Si", 0.6645, 0.8307, 0.5997], ["Si", 0.4996, 0.9997, 0.598], ["Si", 0.6677, 0.3326, 0.5993], ["Si", 0.8304, 0.6668, 0.5979], ["Si", 0.8392, 0.1655, 0.599], ["C", 0.1659, 0.6652, 0.585], ["C", 0.3337, 0.0026, 0.5848], ["C", 0.1648, 0.171, 0.586], ["C", 0.3346, 0.5024, 0.5838], ["C", 0.5021, 0.8359, 0.584], ["C", 0.5007, 0.3308, 0.5848], ["C", 0.6647, 0.6664, 0.5843], ["C", 0.8331, 0.9964, 0.5852], ["C", 0.6692, 0.1662, 0.586], ["C", 0.8316, 0.4997, 0.5851], ["C", 0.0019, 0.8307, 0.5844], ["C", 1.0, 0.3356, 0.5848], ["Si", 0.1657, 0.666, 0.5435], ["Si", 0.3334, 0.0007, 0.5435], ["Si", 0.1661, 0.1679, 0.544], ["Si", 0.3332, 0.5002, 0.543], ["Si", 0.501, 0.834, 0.5432], ["Si", 0.5005, 0.3325, 0.5436], ["Si", 0.6663, 0.667, 0.5434], ["Si", 0.8329, 0.9989, 0.5439], ["Si", 0.6671, 0.1665, 0.544], ["Si", 0.8328, 0.4996, 0.5437], ["Si", 0.0003, 0.8326, 0.5434], ["Si", 0.9999, 0.3336, 0.5436], ["C", 0.1667, 0.5, 0.5298], ["C", 0.3333, 0.8333, 0.5298], ["C", 0.1667, 1.0, 0.5298], ["C", 0.3333, 0.3333, 0.5298], ["C", 0.5, 0.6667, 0.5298], ["C", 0.5, 0.1667, 0.5298], ["C", 0.6667, 0.5, 0.5298], ["C", 0.8333, 0.8333, 0.5298], ["C", 0.6667, 1.0, 0.5298], ["C", 0.8333, 0.3333, 0.5298], ["C", 0.0, 0.6667, 0.5298], ["C", 0.0, 0.1667, 0.5298], ["Si", 0.1667, 0.5, 0.4885], ["Si", 0.3333, 0.8333, 0.4885], ["Si", 0.1667, 1.0, 0.4885], ["Si", 0.3333, 0.3333, 0.4885], ["Si", 0.5, 0.6667, 0.4885], ["Si", 0.5, 0.1667, 0.4885], ["Si", 0.6667, 0.5, 0.4885], ["Si", 0.8333, 0.8333, 0.4885], ["Si", 0.6667, 1.0, 0.4885], ["Si", 0.8333, 0.3333, 0.4885], ["Si", 0.0, 0.6667, 0.4885], ["Si", 0.0, 0.1667, 0.4885], ["C", 0.1667, 0.6667, 0.4747], ["C", 0.3333, 0.0, 0.4747], ["C", 0.1667, 0.1667, 0.4747], ["C", 0.3333, 0.5, 0.4747], ["C", 0.5, 0.8333, 0.4747], ["C", 0.5, 0.3333, 0.4747], ["C", 0.6667, 0.6667, 0.4747], ["C", 0.8333, 0.0, 0.4747], ["C", 0.6667, 0.1667, 0.4747], ["C", 0.8333, 0.5, 0.4747], ["C", 0.0, 0.8333, 0.4747], ["C", 0.0, 0.3333, 0.4747], ["Si", 0.1667, 0.6667, 0.4335], ["Si", 0.3333, 0.0, 0.4335], ["Si", 0.1667, 0.1667, 0.4335], ["Si", 0.3333, 0.5, 0.4335], ["Si", 0.5, 0.8333, 0.4335], ["Si", 0.5, 0.3333, 0.4335], ["Si", 0.6667, 0.6667, 0.4335], ["Si", 0.8333, 0.0, 0.4335], ["Si", 0.6667, 0.1667, 0.4335], ["Si", 0.8333, 0.5, 0.4335], ["Si", 0.0, 0.8333, 0.4335], ["Si", 0.0, 0.3333, 0.4335], ["C", 1.0, 0.5, 0.4199], ["C", 0.1667, 0.8333, 0.4199], ["C", 0.0, 0.0, 0.4199], ["C", 0.1667, 0.3333, 0.4199], ["C", 0.3333, 0.6667, 0.4199], ["C", 0.3333, 0.1667, 0.4199], ["C", 0.5, 0.5, 0.4199], ["C", 0.6667, 0.8333, 0.4199], ["C", 0.5, 1.0, 0.4199], ["C", 0.6667, 0.3333, 0.4199], ["C", 0.8333, 0.6667, 0.4199], ["C", 0.8333, 0.1667, 0.4199], ["Si", 1.0, 0.5, 0.3785], ["Si", 0.1667, 0.8333, 0.3785], ["Si", 0.0, 0.0, 0.3785], ["Si", 0.1667, 0.3333, 0.3785], ["Si", 0.3333, 0.6667, 0.3785], ["Si", 0.3333, 0.1667, 0.3785], ["Si", 0.5, 0.5, 0.3785], ["Si", 0.6667, 0.8333, 0.3785], ["Si", 0.5, 1.0, 0.3785], ["Si", 0.6667, 0.3333, 0.3785], ["Si", 0.8333, 0.6667, 0.3785], ["Si", 0.8333, 0.1667, 0.3785], ["C", 0.1667, 0.6667, 0.3647], ["C", 0.3333, 0.0, 0.3647], ["C", 0.1667, 0.1667, 0.3647], ["C", 0.3333, 0.5, 0.3647], ["C", 0.5, 0.8333, 0.3647], ["C", 0.5, 0.3333, 0.3647], ["C", 0.6667, 0.6667, 0.3647], ["C", 0.8333, 0.0, 0.3647], ["C", 0.6667, 0.1667, 0.3647], ["C", 0.8333, 0.5, 0.3647], ["C", 0.0, 0.8333, 0.3647], ["C", 0.0, 0.3333, 0.3647], ["H", 0.1667, 0.6667, 0.3414], ["H", 0.3333, 0.0, 0.3414], ["H", 0.1667, 0.1667, 0.3414], ["H", 0.3333, 0.5, 0.3414], ["H", 0.5, 0.8333, 0.3414], ["H", 0.5, 0.3333, 0.3414], ["H", 0.6667, 0.6667, 0.3414], ["H", 0.8333, 0.0, 0.3414], ["H", 0.6667, 0.1667, 0.3414], ["H", 0.8333, 0.5, 0.3414], ["H", 0.0, 0.8333, 0.3414], ["H", 0.0, 0.3333, 0.3414], ["Si", 0.9975, 0.4964, 0.0012], ["Si", 0.162, 0.8244, 0.9983], ["Si", 0.0003, 0.9962, 0.0003], ["Si", 0.1668, 0.3322, 0.9974], ["Si", 0.3332, 0.6647, 0.9992], ["Si", 0.3324, 0.1635, 0.9987], ["Si", 0.4985, 0.5003, 0.9988], ["Si", 0.6722, 0.837, 0.999], ["Si", 0.4998, 0.9987, 0.9974], ["Si", 0.6628, 0.3373, 0.0004], ["Si", 0.8332, 0.6684, 0.0111], ["Si", 0.8367, 0.1642, 0.0008], ["C", 0.1658, 0.6634, 0.0136], ["C", 0.331, 0.9951, 0.0121], ["C", 0.1668, 0.1656, 0.0127], ["C", 0.333, 0.4986, 0.013], ["C", 0.502, 0.8337, 0.0124], ["C", 0.4968, 0.333, 0.0135], ["C", 0.6649, 0.6668, 0.014], ["C", 0.8352, 0.9985, 0.0146], ["C", 0.6669, 0.1685, 0.0121], ["C", 0.8316, 0.4995, 0.0151], ["C", 0.0025, 0.8323, 0.0151], ["C", 0.0012, 0.3321, 0.0138], ["Si", 0.1675, 0.6663, 0.0546], ["Si", 0.333, 0.9985, 0.0538], ["Si", 0.1668, 0.1674, 0.0541], ["Si", 0.3326, 0.4988, 0.0542], ["Si", 0.5004, 0.834, 0.054], ["Si", 0.4982, 0.3325, 0.0546], ["Si", 0.6649, 0.6666, 0.056], ["Si", 0.8336, 0.0002, 0.0551], ["Si", 0.6658, 0.1664, 0.0541], ["Si", 0.833, 0.499, 0.0565], ["Si", 0.0018, 0.8342, 0.0563], ["Si", 0.0014, 0.3332, 0.0547], ["C", 0.1667, 0.5, 0.0686], ["C", 0.3333, 0.8333, 0.0686], ["C", 0.1667, 1.0, 0.0686], ["C", 0.3333, 0.3333, 0.0686], ["C", 0.5, 0.6667, 0.0686], ["C", 0.5, 0.1667, 0.0686], ["C", 0.6667, 0.5, 0.0686], ["C", 0.8333, 0.8333, 0.0686], ["C", 0.6667, 1.0, 0.0686], ["C", 0.8333, 0.3333, 0.0686], ["C", 0.0, 0.6667, 0.0686], ["C", 0.0, 0.1667, 0.0686], ["Si", 0.1667, 0.5, 0.11], ["Si", 0.3333, 0.8333, 0.11], ["Si", 0.1667, 1.0, 0.11], ["Si", 0.3333, 0.3333, 0.11], ["Si", 0.5, 0.6667, 0.11], ["Si", 0.5, 0.1667, 0.11], ["Si", 0.6667, 0.5, 0.11], ["Si", 0.8333, 0.8333, 0.11], ["Si", 0.6667, 1.0, 0.11], ["Si", 0.8333, 0.3333, 0.11], ["Si", 0.0, 0.6667, 0.11], ["Si", 0.0, 0.1667, 0.11], ["C", 0.1667, 0.6667, 0.1237], ["C", 0.3333, 0.0, 0.1237], ["C", 0.1667, 0.1667, 0.1237], ["C", 0.3333, 0.5, 0.1237], ["C", 0.5, 0.8333, 0.1237], ["C", 0.5, 0.3333, 0.1237], ["C", 0.6667, 0.6667, 0.1237], ["C", 0.8333, 0.0, 0.1237], ["C", 0.6667, 0.1667, 0.1237], ["C", 0.8333, 0.5, 0.1237], ["C", 0.0, 0.8333, 0.1237], ["C", 0.0, 0.3333, 0.1237], ["Si", 0.1667, 0.6667, 0.165], ["Si", 0.3333, 0.0, 0.165], ["Si", 0.1667, 0.1667, 0.165], ["Si", 0.3333, 0.5, 0.165], ["Si", 0.5, 0.8333, 0.165], ["Si", 0.5, 0.3333, 0.165], ["Si", 0.6667, 0.6667, 0.165], ["Si", 0.8333, 0.0, 0.165], ["Si", 0.6667, 0.1667, 0.165], ["Si", 0.8333, 0.5, 0.165], ["Si", 0.0, 0.8333, 0.165], ["Si", 0.0, 0.3333, 0.165], ["C", 1.0, 0.5, 0.1786], ["C", 0.1667, 0.8333, 0.1786], ["C", 0.0, 0.0, 0.1786], ["C", 0.1667, 0.3333, 0.1786], ["C", 0.3333, 0.6667, 0.1786], ["C", 0.3333, 0.1667, 0.1786], ["C", 0.5, 0.5, 0.1786], ["C", 0.6667, 0.8333, 0.1786], ["C", 0.5, 1.0, 0.1786], ["C", 0.6667, 0.3333, 0.1786], ["C", 0.8333, 0.6667, 0.1786], ["C", 0.8333, 0.1667, 0.1786], ["Si", 1.0, 0.5, 0.2199], ["Si", 0.1667, 0.8333, 0.2199], ["Si", 0.0, 0.0, 0.2199], ["Si", 0.1667, 0.3333, 0.2199], ["Si", 0.3333, 0.6667, 0.2199], ["Si", 0.3333, 0.1667, 0.2199], ["Si", 0.5, 0.5, 0.2199], ["Si", 0.6667, 0.8333, 0.2199], ["Si", 0.5, 1.0, 0.2199], ["Si", 0.6667, 0.3333, 0.2199], ["Si", 0.8333, 0.6667, 0.2199], ["Si", 0.8333, 0.1667, 0.2199], ["C", 0.1667, 0.6667, 0.2337], ["C", 0.3333, 0.0, 0.2337], ["C", 0.1667, 0.1667, 0.2337], ["C", 0.3333, 0.5, 0.2337], ["C", 0.5, 0.8333, 0.2337], ["C", 0.5, 0.3333, 0.2337], ["C", 0.6667, 0.6667, 0.2337], ["C", 0.8333, 0.0, 0.2337], ["C", 0.6667, 0.1667, 0.2337], ["C", 0.8333, 0.5, 0.2337], ["C", 0.0, 0.8333, 0.2337], ["C", 0.0, 0.3333, 0.2337], ["H", 0.1667, 0.6667, 0.2571], ["H", 0.3333, 0.0, 0.2571], ["H", 0.1667, 0.1667, 0.2571], ["H", 0.3333, 0.5, 0.2571], ["H", 0.5, 0.8333, 0.2571], ["H", 0.5, 0.3333, 0.2571], ["H", 0.6667, 0.6667, 0.2571], ["H", 0.8333, 0.0, 0.2571], ["H", 0.6667, 0.1667, 0.2571], ["H", 0.8333, 0.5, 0.2571], ["H", 0.0, 0.8333, 0.2571], ["H", 0.0, 0.3333, 0.2571], ["La", 0.1068, 0.1618, 0.6646], ["O", 0.8132, 0.2814, 0.6866], ["La", 0.2156, 0.9271, 0.7346], ["O", 0.2212, 0.5308, 0.7396], ["O", 0.7049, 0.9147, 0.8974], ["O", 0.246, 0.2984, 0.7822], ["La", 0.6661, 0.8672, 0.8497], ["O", 0.3296, 0.6625, 0.9638], ["O", 0.485, 0.4835, 0.632], ["O", 0.9227, 0.2518, 0.9077], ["La", 0.4132, 0.7331, 0.7161], ["La", 0.9151, 0.795, 0.8092], ["O", 0.7469, 0.3172, 0.7554], ["O", 0.8417, 0.153, 0.9655], ["Al", 0.2727, 0.4863, 0.8682], ["Al", 0.3293, 0.8239, 0.6537], ["O", 0.822, 0.6699, 0.6332], ["O", 0.5149, 0.519, 0.9634], ["O", 0.6218, 0.655, 0.7289], ["La", 0.9332, 0.0585, 0.9292], ["O", 0.7507, 0.8464, 0.7811], ["La", 0.5163, 0.1572, 0.8541], ["O", 0.0472, 0.6691, 0.8149], ["La", 0.9767, 0.3469, 0.7309], ["O", 0.8754, 0.1387, 0.7601], ["O", 0.3229, 0.1719, 0.6346], ["Al", 0.2712, 0.1461, 0.7843], ["O", 0.9967, 0.9674, 0.9659], ["O", 0.6864, 0.6532, 0.844], ["O", 0.9691, 0.489, 0.9663], ["La", 0.9978, 0.1967, 0.8036], ["O", 0.0266, 0.4196, 0.7849], ["O", 0.3913, 0.6234, 0.8436], ["O", 0.1707, 0.1211, 0.9097], ["O", 0.8295, 0.5445, 0.6809], ["O", 0.6738, 0.3294, 0.636], ["O", 0.6532, 0.9561, 0.7237], ["La", 0.6191, 0.6066, 0.6667], ["O", 0.5196, 0.1768, 0.905], ["O", 0.9861, 0.4941, 0.6352], ["La", 0.1347, 0.5132, 0.9309], ["O", 0.8706, 0.9373, 0.6843], ["O", 0.1883, 0.8352, 0.6342], ["O", 0.1363, 0.5323, 0.8745], ["O", 0.1798, 0.3341, 0.8446], ["O", 0.0077, 0.9775, 0.6332], ["La", 0.4458, 0.4495, 0.8182], ["O", 0.721, 0.4168, 0.8519], ["O", 0.3621, 0.5216, 0.6843], ["O", 0.0941, 0.2244, 0.7148], ["O", 0.4869, 0.9854, 0.6342], ["La", 0.8822, 0.9487, 0.7334], ["O", 0.9379, 0.9871, 0.8382], ["La", 0.7085, 0.215, 0.9355], ["La", 0.247, 0.6251, 0.7866], ["O", 0.9677, 0.7673, 0.7258], ["O", 0.1659, 0.3355, 0.9618], ["O", 0.1762, 0.3771, 0.6351], ["Al", 0.6466, 0.5145, 0.8705], ["La", 0.6271, 0.0588, 0.7642], ["La", 0.2666, 0.7727, 0.8572], ["Al", 0.8344, 0.4082, 0.6589], ["O", 0.3617, 0.1778, 0.8179], ["La", 0.5185, 0.7346, 0.9278], ["La", 0.9058, 0.3673, 0.8692], ["La", 0.7048, 0.0185, 0.6693], ["O", 0.3426, 0.1646, 0.9633], ["O", 0.6531, 0.8233, 0.6356], ["O", 0.4227, 0.9282, 0.6863], ["O", 0.7042, 0.5644, 0.7809], ["La", 0.4051, 0.3415, 0.9264], ["O", 0.8881, 0.4937, 0.9107], ["O", 0.2159, 0.6646, 0.6779], ["O", 0.1366, 0.8038, 0.9631], ["O", 0.3294, 0.7799, 0.9066], ["O", 0.7939, 0.2135, 0.8234], ["O", 0.5234, 0.3738, 0.7004], ["O", 0.5053, 0.0048, 0.9615], ["La", 0.8299, 0.4335, 0.8015], ["O", 0.2715, 0.977, 0.871], ["O", 0.496, 0.9384, 0.8376], ["O", 0.8575, 0.1653, 0.6343], ["Al", 0.6311, 0.6736, 0.7675], ["O", 0.3663, 0.843, 0.7572], ["La", 0.1721, 0.1193, 0.8616], ["La", 0.3345, 0.3723, 0.7311], ["La", 0.8293, 0.603, 0.9426], ["O", 0.6883, 0.8359, 0.9638], ["O", 0.4541, 0.6019, 0.779], ["La", 0.739, 0.5024, 0.7274], ["O", 0.6711, 0.3686, 0.9649], ["O", 0.3445, 0.6821, 0.6323], ["O", 0.3286, 0.4933, 0.9045], ["O", 0.2124, 0.0365, 0.6904], ["O", 0.0986, 0.9888, 0.7791], ["O", 0.4574, 0.3736, 0.867], ["Al", 0.2498, 0.5378, 0.6578], ["La", 0.0008, 0.7919, 0.6688], ["O", 0.3695, 0.1573, 0.7527], ["La", 0.4604, 0.1683, 0.6712], ["La", 0.3006, 0.9684, 0.928], ["O", 0.6614, 0.5709, 0.907]]}, "definitions": "The barrier for holes is the channel's valence edge less the insulator's, and that for electrons is the insulator's conduction edge less the channel's. By our own rule, the glass's valence edge passes over one filled level for every 20 anions, which in oxides usually puts it 0.2 to 0.7 eV under the highest, and with nitrogen can put it further. Its conduction edge passes over up to as many empty levels that are spread over fewer than ten atoms.", "run_times": ["r²SCAN and HSE06 on the channel's crystal (8 atoms): 8 s on 16 vCPUs (Intel Xeon).", "melt, quench and vibrations of the glass with PET-MAD, 6 runs (100 atoms): 1,351 to 2,062 s each on 4 vCPUs (AMD EPYC).", "r²SCAN relaxation of the glass in the DFT code, 6 runs (100 atoms): 191 to 629 s each on 16 vCPUs (AMD EPYC, Intel Xeon).", "levels of the glass in the DFT code, once with HSE06 and twice with dielectric-dependent PBE0, 6 runs (100 atoms): 270 to 634 s each on 16 vCPUs (AMD EPYC, Intel Xeon).", "melt and quench of the insulator on the channel with PET-MAD, 10 runs (270 atoms): 834 to 1,866 s each on 16 vCPUs (AMD EPYC, Intel Xeon).", "r²SCAN relaxation of the stack in the DFT code, 10 runs (366 atoms): 255 to 472 s each on 16 vCPUs (AMD EPYC, Intel Xeon)."]}